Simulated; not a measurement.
{"formula": "MnPd3", "space_group": "Fm-3m", "property": "optical response and colour of a metal", "method": {"name": "r²SCAN", "program": "dft", "known_error": "In our tests on 21 metals, its reflectance near 633 nm missed the measured one by 4 percentage points in the median, but by 19 to 28 in copper, TiN and AuAl₂, and in an earlier test by 38 in VN."}, "notes": ["The spectrum is that of independent particles, without local fields or spin–orbit coupling. The free electrons' damping isn't calculated, but taken as 0.1 eV. The transitions between bands are smeared by 0.1 eV, and their lifetimes, which would smooth peaks and dips, are left out.", "A reflectance is a flat surface's at normal incidence, and the colour is that of its mirror reflection in daylight. They and ε are means over polarisations. The film is free-standing and has that mean ε, and the sunlight is AM1.5G. The sphere is far smaller than the wavelength, and a value for a range is a mean over photon energy.", "These are the figures of the magnetic order that is given, and can change much with that order. The plasma energy and colour can be far off if the moments are false. Its magnetic order, with its orbitals, has less symmetry than the structure, and so adds to any difference between polarisations. Domains, or warmth, would average that part out.", "The lowest plasmon is taken as the first energy at which ε₁ rises through zero with an ε₂ under 2, or under 5 if that zero is sharp. The strongest peak of energy loss can lie far higher.", "The remaining notes are on the crystal's structure and ground state.", "r²SCAN can give a metal moments that are too large, or that the real one lacks, and can choose the wrong order."], "structure": {"cell": {"a": 6.225}, "sites": [["Mn", "4a", 0, 0, 0], ["Pd", "4b", 0.5, 0.5, 0.5], ["Pd", "8c", 0.25, 0.25, 0.25]], "relaxed_in": "r²SCAN", "starting_structure": "a calculated one from the Alexandria database"}, "values": {"unscreened_plasma_energy_of_free_electrons_eV": 3.08, "lowest_plasmon_eV": 7.86, "interband_onset_eV": null, "reflectance_percent": {"450 nm": 59, "550 nm": 60, "633 nm": 61, "650 nm": 61}, "permittivity_at_633_nm": {"ε1": -4.9, "ε2": 25}, "interband_ε2": {"0.5 eV": 76, "0.75 eV": 59, "1 eV": 39, "1.25 eV": 33, "1.5 eV": 36, "2 eV": 24, "3 eV": 15, "5 eV": 5.6}, "plasmonic_quality_−ε1/ε2_at_633_nm": 0.2, "colour_CIELAB": {"L*": 82, "a*": 1, "b*": 1, "C*": 1}, "sunlight_absorbed_by_an_opaque_piece_percent": 37, "daylight_through_a_10_nm_film_percent": 20, "width_of_hyperbolic_range_eV": null, "absorption_of_a_small_sphere_in_water_um2_per_um3": {"400 to 700 nm": 14, "700 to 1350 nm": 4.3}, "mean_interband_ε2_from_800_to_2500_nm": 45}, "ground_state": {"method": "r²SCAN", "program": "dft", "energy_above_hull_meV_per_atom": 70, "magnetic_order": "antiferromagnetic"}, "notes_on_the_results": {"notes": ["The free electrons' plasma energy is 3.08 eV (3.3 at 55° from a, 3.0 at 41° from b and 3.0 at 36° from c). The mean ε₁ first rises through zero at 1.28 eV, but with an ε₂ of 33 that is too damped to count as a plasmon. The lowest zero that is sharp, or has little loss, is the plasmon at 7.86 eV.", "The mean ε₂ of the transitions between bands is already over 1 at 0.3 eV, the lowest energy that is looked at, so no onset is given. A clear window, in which it stays under 1 just above the plasmon, is looked for only where the plasmon lies under 5 eV.", "At 633 nm, depending on the polarisation, the reflectance runs from 56 to 63%, a contrast of 7 points.", "The absorption of a small sphere of it in water has no strong, clear peak between 0.5 and 5 eV, but rises to 91 μm² per μm³ by 5 eV. The sphere's plasmon needs ε₁ near −3.5 and a small ε₂.", "From 1.24 eV to 1.46 eV, ε₁ is negative for one polarisation and positive for another. But to count as hyperbolic it has to be larger in size than ε₂ in both, and no such range is 0.05 eV wide. Within that stretch it comes nearest at 1.33 eV, where ε is −2.4 + 29i at 55° from c and 3.0 + 35i at 39° from a.", "The order of its spins splits polarisations that the structure makes alike, so its contrast between polarisations and any hyperbolic range may owe something to that order, and aren't given as values.", "The remaining notes are on the crystal's structure and ground state.", "The crystal lies 70 meV per atom above another structure of this formula, a measured one (COD 1523902) in space group I4/mmm."]}, "run_times": {"this_property": ["r²SCAN single point with independent-particle optics (8 atoms, 864 k-points, 147 bands, k·p interpolation between the k-points, spin-polarised): 83 s on 16 vCPUs (AMD EPYC)."]}}